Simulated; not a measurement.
{"formula": "MoAs", "space_group": "P-6m2", "property": "Bader charges", "method": {"name": "r²SCAN, with Bader's analysis of the density", "program": "our DFT code", "known_error": "In our tests on over 100 crystals, our DFT code's and VASP's mean charges of an element differed by 0.01 e in the median, and by about 0.3 e at most, in perchlorates, where our DFT code's match a calculation with all the electrons."}, "notes": ["A Bader charge is not an oxidation state: in a salt it's usually smaller, and in an alloy it also counts how the atoms share the space.", "Our own script averages the atoms' charges, and gives any maximum of the density on a bond between two like atoms of a non-metal or metalloid to those atoms.", "Electrons between the atoms, as in an electride, count as an atom's unless the density has a maximum there."], "values": {"mean_charges_e": {"Mo": 0.67, "As": -0.67}, "mean_basin_volumes_Å3": {"Mo": 15.0, "As": 17.3}}, "structure": {"cell": {"a": 3.348, "c": 3.326}, "sites": [["Mo", "1a", 0, 0, 0], ["As", "1d", "1/3", "2/3", 0.5]], "relaxed_in": "r²SCAN", "starting_structure": "a calculated one from the Alexandria database"}, "ground_state": {"method": "r²SCAN", "program": "our DFT code", "energy_above_hull_meV_per_atom": 38, "magnetic_order": "none"}, "run_times": {"this_property": ["Our DFT code, r²SCAN single point with Bader charges (2 atoms, 20×20×20 k-mesh): 13 s on 4 vCPUs (AMD EPYC)."]}}